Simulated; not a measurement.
{"formula": "CaLa2GeO6", "space_group": "R-3", "property": "electronic permittivity and Born charges", "method": {"name": "HSE06 perturbation theory, with the ions held, on the structure from r²SCAN", "program": "dft", "known_error": "In our tests of HSE06 on 19 crystals without moments, the electronic permittivity was typically 2% from the measured one, and at worst 35% too low."}, "notes": ["The indices and the reflectance, at normal incidence, hold well below the gap and above the vibrations, and the polarisability is by Clausius and Mossotti's relation. A single permittivity is a mean over directions, and the single index and the reflectance follow from the mean electronic permittivity. The principal indices are listed lowest first, and the birefringence is their spread.", "Tensors have x along a and y in the plane of a and b, and a Born tensor is that of the atom at its site's listed position, with a row for each direction of the field.", "The structure's stability wasn't tested in HSE06.", "The remaining notes are on the crystal's structure and ground state.", "The gap in r²SCAN is typically 20 to 30% too narrow, by our tests."], "values": {"electronic_permittivity": 4.08, "refractive_index": 2.02, "principal_refractive_indices": [1.981, 2.038, 2.038], "birefringence": 0.058, "reflectance_below_the_gap": 0.114, "electronic_polarisability_Å3_per_formula_unit": 15.9, "electronic_permittivity_tensor": [[4.15, 0, 0], [0, 4.15, 0], [0, 0, 3.92]], "born_charges_e": [{"site": "Ca", "mean": 2.46, "tensor": [[2.61, 0, 0], [0, 2.61, 0], [0, 0, 2.16]]}, {"site": "La", "mean": 4.1, "tensor": [[4.31, 0.06, 0], [-0.06, 4.31, 0], [0, 0, 3.69]]}, {"site": "Ge", "mean": 4.05, "tensor": [[3.98, -0.37, 0], [0.37, 3.98, 0], [0, 0, 4.17]]}, {"site": "O", "mean": -2.45, "tensor": [[-2.27, -0.02, 0.1], [-0.1, -2.81, 0.16], [0.09, 0.22, -2.28]]}]}, "structure": {"cell": {"a": 5.782, "c": 13.588}, "sites": [["Ca", "3a", 0, 0, 0], ["La", "6c", 0, 0, 0.2573], ["Ge", "3b", 0, 0, 0.5], ["O", "18f", 0.039, 0.4316, 0.2473]], "relaxed_in": "r²SCAN", "starting_structure": "a calculated one from the Alexandria database"}, "ground_state": {"method": "r²SCAN", "program": "dft", "energy_above_hull_meV_per_atom": 58, "magnetic_order": "none"}, "run_times": {"this_property": ["HSE06 single point (10 atoms, 3×3×3 k-mesh): 7 s on 16 vCPUs (Intel Xeon).", "HSE06 DFPT permittivity and Born charges with their ground state (10 atoms, 3×3×3 k-mesh, further k-points of its own for the field's response): 31 s on 16 vCPUs (Intel Xeon).", "Together these used 10 vCPU-minutes."]}}